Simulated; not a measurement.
{"formula": "BaPtZn2Ga", "space_group": "Imm2", "property": "orbital make-up of the electronic states", "method": {"name": "r²SCAN, with Löwdin's projections of the states", "program": "our DFT code", "known_error": "In our tests on 61 crystals, our DFT code and VASP agreed within 0.05 eV on a centre and 1 point on a share nine times in ten, but another choice of orbitals often changes a share by 10 to 60% of itself, and typically moves a centre by 0.1 eV, or by 0.3 for an early metal's d and 0.7 for a metal's p."}, "notes": ["Our DFT code projects the states on free atoms' orbitals, made orthogonal by Löwdin's method, and our own script averages over energy, so counts and shares are approximate.", "A shell's centre is the mean energy of the middle 80% of its filled states, over all its element's atoms, and its marks are the means around their 10% and 90% points. Its count includes its share of the bonds, so a formally empty shell has one too.", "In our tests against measurement (in arXiv:1505.05245 and arXiv:2007.11150), r²SCAN put the d states of Zn and Cd 1.6 to 3.2 eV too high.", "Energies are from the Fermi level, and states are counted down to −12 eV, or −17 for Ba 5p, Zn 3d, Ga 4s and Ga 4p. A shell may have gaps between its marks, so its centre is a mean and needn't be a level. Weight in a distant band can pull a mark far out, and the centre too.", "Densities of states are of both spins, and are converged to about 5%, except beside narrow peaks and in dips. Those at the Fermi level are averaged over about 0.1 eV, so beside a steep edge they take in its tail.", "The rest of the states lies in shells that aren't named, such as most elements' outer s, or in no orbital, as between the atoms. Most metals' empty p shells aren't projected on, so their neighbours' counts and shares take in part of that weight.", "The empty d shell of Ba is projected on for the shares, and not for the counts.", "The d shell of Ba is wide enough to take in part of the neighbours' states, so its weight at the Fermi level can be too high.", "These states are calculated without spin–orbit coupling, which would split Ba 5p and Pt 5d."], "structure": {"cell": {"a": 4.407, "b": 4.544, "c": 10.742}, "sites": [["Ba", "2a", 0, 0, 0], ["Pt", "2a", 0, 0, 0.3738], ["Zn", "2a", 0, 0, 0.6171], ["Zn", "2b", 0, 0.5, 0.2547], ["Ga", "2b", 0, 0.5, 0.7541]], "relaxed_in": "r²SCAN", "starting_structure": "a calculated one from the Alexandria database"}, "values": {"filled_shells": {"Ba 5p": {"electrons_per_atom": 6.0, "centre_eV": -13.4, "lower_mark_eV": -13.6, "upper_mark_eV": -12.6}, "Pt 5d": {"electrons_per_atom": 9.3, "centre_eV": -3.15, "lower_mark_eV": -4.6, "upper_mark_eV": -1.9}, "Zn 3d": {"electrons_per_atom": 10.0, "centre_eV": -7.41, "lower_mark_eV": -7.7, "upper_mark_eV": -7.1}, "Ga 4s": {"electrons_per_atom": 1.6, "centre_eV": -6.1, "lower_mark_eV": -8.3, "upper_mark_eV": -1.6}, "Ga 4p": {"electrons_per_atom": 2.8, "centre_eV": -2.76, "lower_mark_eV": -6.9, "upper_mark_eV": -0.3}}, "states_at_the_fermi_level_per_eV_per_atom": 0.43, "mean_states_per_eV_per_atom_in_ranges_from_the_fermi_level": {"−1.5 to 0 eV": 0.41, "−0.3 to 0 eV": 0.42, "0 to 0.3 eV": 0.5, "0 to 1.5 eV": 0.48}, "shares_at_the_fermi_level_percent": {"Ga 4p": 32, "Ba 5d": 25, "Pt 5d": 10, "Ga 4s": 2, "Zn 3d": 1, "the rest": 30}, "states_at_the_fermi_level_per_eV_per_atom_of_its_element": {"Ba 5d": 0.54, "Pt 5d": 0.21, "Zn 3d": 0.008, "Ga 4s": 0.052, "Ga 4p": 0.69}}, "ground_state": {"method": "r²SCAN", "program": "our DFT code", "energy_above_hull_meV_per_atom": 80, "magnetic_order": "none"}, "notes_on_the_results": {"notes": ["Within 1.5 eV of the Fermi level the density of states, per eV and atom and averaged over about 0.1 eV, is highest (0.61) at +0.40 eV. Within 1.5 eV of the Fermi level it is lowest (0.31) at −1.35 eV."]}, "run_times": {"this_property": ["Our DFT code, r²SCAN single point with density of states, 2 runs (5 atoms, 9×9×9 k-mesh, 16×16×16 k-mesh for the density of states): 33 to 34 s each on 16 vCPUs (AMD EPYC).", "Of these, the runs added for the analysis of the shells (methods run: r²SCAN) used 9.1 vCPU-minutes.", "Of these, the runs added for the analysis of the Fermi level (methods run: r²SCAN) used 8.8 vCPU-minutes.", "A calculation may also rest on runs that weren't added for it."]}}